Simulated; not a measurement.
{"formula": "Sc2MgGeC", "space_group": "P4/mmm", "property": "band gap", "method": {"name": "HSE06, without phonons or spin–orbit coupling", "program": "dft", "known_error": "In our tests HSE06 closed several narrow gaps, of up to 0.3 eV, and an optical one of 0.75 eV. A zero can also be false where the real crystal has a lower symmetry."}, "structure": {"cell": {"a": 4.469, "c": 4.239}, "sites": [["Sc", "2e", 0, 0.5, 0.5], ["Mg", "1a", 0, 0, 0], ["Ge", "1c", 0.5, 0.5, 0], ["C", "1b", 0, 0, 0.5]], "relaxed_in": "r²SCAN", "starting_structure": "a calculated one from the Open Quantum Materials Database"}, "values": {"band_gap_eV": 0.0}, "ground_state": {"method": "r²SCAN", "program": "dft", "energy_above_hull_meV_per_atom": 0, "band_gap_eV": 0.0, "magnetic_order": "none"}, "run_times": {"this_property": ["HSE06 single point with band energies (5 atoms, 250 k-points, bands at 4 k-points): 15 s on 16 vCPUs (AMD EPYC)."]}}